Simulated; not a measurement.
{"formula": "CrN", "space_group": "Fm-3m", "property": "cell", "units": {"volume": "Å³ per atom", "a": "Å"}, "notes": ["The measured volume is a single paper's, mostly at room temperature, and other papers' can differ from it by 1 or 2%.", "A calculated cell leaves out zero-point and thermal expansion, unless its method names them.", "The starting structure is a measured one from the Crystallography Open Database, with 2 atoms in the primitive cell.", "The ground states with a U are in PBE+U (U = 2.8 eV on Cr).", "Each ground state has the lowest of a few collinear magnetic orders, which needn't be the real crystal's.", "A method without structure_from relaxed the crystal itself. Its time sums all of its runs on this crystal, with any search of magnetic orders. A method with structure_from starts from that ground state, whose runs its time leaves out, and so does one with relaxed_again_from, which then relaxes the crystal by its own method. Runs on elements and free atoms, which many crystals share, are mostly left out too. Machines differ, so like runs' times can differ severalfold. K-points are counted before symmetry."], "calculated": {"learned potentials": [{"method": "MACE-MPA-0 (a learned potential that was trained on PBE), at its own relaxed structure and not DFT's", "program": "UPET 0.3.1; MACE 0.3.16; ASE 3.30", "calculation": "a look by learned potentials", "values": {"volume": 8.66}, "vCPU_hours": 0.32, "longest_run": "The learned potentials MACE-MPA-0, PET-MAD, PET-OMat and PET-OMATPES, relaxation in each (16 atoms): 44 s on 4 vCPUs (AMD EPYC)", "time_is_shared_with": ["PET-OMATPES", "PET-OMat"]}, {"method": "PET-OMat (a learned potential that was trained on PBE), at its own relaxed structure and not DFT's", "program": "UPET 0.3.1; MACE 0.3.16; ASE 3.30", "calculation": "a look by learned potentials", "values": {"volume": 8.8}, "vCPU_hours": 0.32, "longest_run": "The learned potentials MACE-MPA-0, PET-MAD, PET-OMat and PET-OMATPES, relaxation in each (16 atoms): 44 s on 4 vCPUs (AMD EPYC)", "time_is_shared_with": ["PET-OMATPES", "MACE-MPA-0"]}, {"method": "PET-OMATPES (a learned potential that was trained on r²SCAN), at its own relaxed structure and not DFT's", "program": "UPET 0.3.1; MACE 0.3.16; ASE 3.30", "calculation": "a look by learned potentials", "values": {"volume": 9.17}, "vCPU_hours": 0.32, "longest_run": "The learned potentials MACE-MPA-0, PET-MAD, PET-OMat and PET-OMATPES, relaxation in each (16 atoms): 44 s on 4 vCPUs (AMD EPYC)", "time_is_shared_with": ["PET-OMat", "MACE-MPA-0"]}], "the local density approximation": [{"method": "LDA", "program": "our DFT code", "values": {"volume": 8.12, "a": 4.02}, "magnetic_order": "antiferromagnetic", "vCPU_hours": 0.62, "longest_run": "Our DFT code, LDA relaxation (8 atoms, 600 k-points, spin-polarised, 6 steps): 57 s on 4 vCPUs (Intel Xeon)"}], "GGAs": [{"method": "AM05", "program": "VASP 6.6.1", "values": {"volume": 8.4}, "magnetic_order": "antiferromagnetic", "notes_on_the_results": {"notes": ["Its relaxed structure has space group R-3m."]}}, {"method": "BLYP", "program": "our DFT code", "values": {"volume": 9.15}, "magnetic_order": "antiferromagnetic", "vCPU_hours": 2.1, "longest_run": "Our DFT code, BLYP relaxation (8 atoms, 490 k-points, spin-polarised, 12 steps): 93 s on 16 vCPUs (Intel Xeon)"}, {"method": "PBE", "program": "VASP 6.6.1", "values": {"volume": 8.76}, "magnetic_order": "antiferromagnetic"}, {"method": "PBE", "program": "our DFT code", "values": {"volume": 8.75}, "magnetic_order": "antiferromagnetic", "vCPU_hours": 1.8, "longest_run": "Our DFT code, PBE single point with band energies (8 atoms, 3,456 k-points, bands at 482 k-points, spin-polarised): 79 s on 16 vCPUs (Intel Xeon)"}, {"method": "PBEsol", "program": "our DFT code", "values": {"volume": 8.36}, "magnetic_order": "antiferromagnetic", "vCPU_hours": 3.5, "longest_run": "Our DFT code, PBEsol relaxation (8 atoms, 560 k-points, spin-polarised, 12 steps): 4.3 min on 16 vCPUs (Intel Xeon)"}, {"method": "PBEsol", "program": "VASP 6.6.1", "values": {"volume": 8.38}, "magnetic_order": "antiferromagnetic"}, {"method": "revPBE", "program": "our DFT code", "values": {"volume": 8.94}, "magnetic_order": "antiferromagnetic", "vCPU_hours": 1.9, "longest_run": "Our DFT code, revPBE single point with band energies (8 atoms, 3,456 k-points, bands at 803 k-points, spin-polarised): 1.9 min on 16 vCPUs (Intel Xeon)"}, {"method": "RPBE", "program": "our DFT code", "values": {"volume": 9.0}, "magnetic_order": "antiferromagnetic", "vCPU_hours": 1.4, "longest_run": "Our DFT code, RPBE single point (8 atoms, 864 k-points, spin-polarised, light settings): 58 s on 4 vCPUs (Intel Xeon)"}], "GGAs with dispersion forces": [{"method": "BEEF-vdW", "program": "VASP 6.6.1", "values": {"volume": 8.93}, "magnetic_order": "antiferromagnetic"}, {"method": "optB86b-vdW", "program": "VASP 6.6.1", "values": {"volume": 8.59}, "magnetic_order": "antiferromagnetic"}, {"method": "optB88-vdW", "program": "VASP 6.6.1", "values": {"volume": 8.75}, "magnetic_order": "antiferromagnetic"}, {"method": "PBE+D3", "program": "our DFT code", "values": {"volume": 8.54}, "magnetic_order": "antiferromagnetic", "vCPU_hours": 2.8, "longest_run": "Our DFT code, PBE+D3 relaxation (8 atoms, 560 k-points, spin-polarised, 12 steps): 2.9 min on 16 vCPUs (Intel Xeon)"}, {"method": "rev-vdW-DF2", "program": "VASP 6.6.1", "values": {"volume": 8.59}, "magnetic_order": "antiferromagnetic"}, {"method": "revPBE+D3", "program": "our DFT code", "values": {"volume": 8.5}, "magnetic_order": "antiferromagnetic", "vCPU_hours": 2.3, "longest_run": "Our DFT code, revPBE+D3 relaxation (8 atoms, 560 k-points, spin-polarised, 9 steps): 1.8 min on 16 vCPUs (Intel Xeon)"}, {"method": "rVV10", "program": "VASP 6.6.1", "values": {"volume": 8.98}, "magnetic_order": "antiferromagnetic"}, {"method": "vdW-DF-cx", "program": "VASP 6.6.1", "values": {"volume": 8.48}, "magnetic_order": "antiferromagnetic"}, {"method": "vdW-DF2", "program": "VASP 6.6.1", "values": {"volume": 9.45}, "magnetic_order": "antiferromagnetic"}, {"method": "vdW-DF3-opt2", "program": "VASP 6.6.1", "values": {"volume": 8.55}, "magnetic_order": "antiferromagnetic"}], "meta-GGAs": [{"method": "LAK", "program": "VASP 6.6.1", "values": {"volume": 9.2, "a": 4.19}, "magnetic_order": "antiferromagnetic"}, {"method": "MS2", "program": "VASP 6.6.1", "values": {"volume": 8.82, "a": 4.133}, "magnetic_order": "antiferromagnetic"}, {"method": "OFR2", "program": "VASP 6.6.1", "values": {"volume": 8.67}, "magnetic_order": "antiferromagnetic"}, {"method": "revTPSS", "program": "VASP 6.6.1", "values": {"volume": 8.69}, "magnetic_order": "antiferromagnetic"}, {"method": "r²SCAN", "program": "our DFT code", "values": {"volume": 8.88, "a": 4.142}, "magnetic_order": "antiferromagnetic", "vCPU_hours": 0.8, "longest_run": "Our DFT code, r²SCAN relaxation (2 atoms, 22×22×22 k-mesh, spin-polarised, 4 steps): 56 s on 4 vCPUs (Intel Xeon)"}, {"method": "r²SCAN", "program": "VASP 6.6.1", "values": {"volume": 8.89, "a": 4.143}, "magnetic_order": "antiferromagnetic"}, {"method": "r²SCAN", "program": "ABINIT 10.8.3", "values": {"volume": 8.89, "a": 4.143}, "magnetic_order": "antiferromagnetic"}, {"method": "r²SCAN+D3", "program": "our DFT code", "values": {"volume": 8.79, "a": 4.127}, "magnetic_order": "antiferromagnetic", "vCPU_hours": 1.5, "longest_run": "Our DFT code, r²SCAN+D3 single point (8 atoms, 864 k-points, spin-polarised): 2.2 min on 4 vCPUs (Intel Xeon)"}, {"method": "r²SCAN+D4", "program": "our DFT code", "values": {"volume": 8.8, "a": 4.129}, "magnetic_order": "antiferromagnetic", "vCPU_hours": 1.9, "longest_run": "Our DFT code, r²SCAN+D4 relaxation (8 atoms, 240 k-points, spin-polarised, 10 steps): 1.7 min on 16 vCPUs (Intel Xeon)"}, {"method": "r²SCAN+rVV10", "program": "our DFT code", "values": {"volume": 8.82, "a": 4.132}, "magnetic_order": "antiferromagnetic", "vCPU_hours": 2.1, "longest_run": "Our DFT code, r²SCAN+rVV10 relaxation (8 atoms, 240 k-points, spin-polarised, 10 steps): 1.9 min on 16 vCPUs (Intel Xeon)"}, {"method": "r²SCAN-L", "program": "VASP 6.6.1", "values": {"volume": 8.89, "a": 4.143}, "magnetic_order": "antiferromagnetic"}, {"method": "SCAN", "program": "VASP 6.6.1", "values": {"volume": 8.86, "a": 4.139}, "magnetic_order": "antiferromagnetic"}], "functionals with a Hubbard U": [{"method": "PBE+U", "program": "our DFT code", "values": {"volume": 9.28, "a": 4.203}, "magnetic_order": "antiferromagnetic", "vCPU_hours": 0.43, "longest_run": "Our DFT code, PBE+U relaxation (8 atoms, 240 k-points, spin-polarised, 9 steps): 93 s on 4 vCPUs (Intel Xeon)"}], "hybrid functionals": [{"method": "B3LYP", "program": "our DFT code", "values": {"volume": 9.15, "a": 4.183}, "magnetic_order": "antiferromagnetic", "vCPU_hours": 3.9, "longest_run": "Our DFT code, B3LYP relaxation (8 atoms, 108 k-points, spin-polarised, 7 steps): 3.3 min on 16 vCPUs (Intel Xeon)"}, {"method": "HSE06", "program": "our DFT code", "values": {"volume": 8.88, "a": 4.141}, "magnetic_order": "antiferromagnetic", "vCPU_hours": 3.6, "longest_run": "Our DFT code, HSE06 single point with band energies (8 atoms, 108 k-points, bands at 9 k-points, spin-polarised): 3.7 min on 16 vCPUs (Intel Xeon)"}, {"method": "HSE06+D3", "program": "our DFT code", "values": {"volume": 8.66, "a": 4.107}, "magnetic_order": "antiferromagnetic", "vCPU_hours": 7.2, "longest_run": "Our DFT code, HSE06+D3 relaxation (8 atoms, 108 k-points, spin-polarised, 5 steps): 12 min on 16 vCPUs (Intel Xeon)"}, {"method": "HSEsol", "program": "our DFT code", "values": {"volume": 8.65, "a": 4.106}, "magnetic_order": "antiferromagnetic", "vCPU_hours": 2.4, "longest_run": "Our DFT code, HSEsol relaxation (8 atoms, 108 k-points, spin-polarised, 5 steps): 2.4 min on 16 vCPUs (Intel Xeon)"}, {"method": "PBE0", "program": "our DFT code", "values": {"volume": 8.88, "a": 4.141}, "magnetic_order": "antiferromagnetic", "vCPU_hours": 4.1, "longest_run": "Our DFT code, PBE0 single point with band energies (8 atoms, 108 k-points, bands at 9 k-points, spin-polarised): 4.5 min on 16 vCPUs (Intel Xeon)"}, {"method": "r²SCAN0", "program": "our DFT code", "values": {"volume": 8.91, "a": 4.146}, "magnetic_order": "antiferromagnetic", "vCPU_hours": 2.9, "longest_run": "Our DFT code, r²SCAN0 relaxation (8 atoms, 108 k-points, spin-polarised, 6 steps): 2.5 min on 16 vCPUs (Intel Xeon)"}, {"method": "r²SCANh", "program": "our DFT code", "values": {"volume": 8.91, "a": 4.146}, "magnetic_order": "antiferromagnetic", "vCPU_hours": 2.8, "longest_run": "Our DFT code, r²SCANh relaxation (8 atoms, 108 k-points, spin-polarised, 5 steps): 2.1 min on 16 vCPUs (Intel Xeon)"}]}, "notes_on_the_results": {"notes_on_several_methods": [{"methods": ["BLYP", "PBE", "PBEsol", "revPBE", "RPBE", "BEEF-vdW", "optB86b-vdW", "optB88-vdW", "PBE+D3", "rev-vdW-DF2", "revPBE+D3", "rVV10", "vdW-DF-cx", "vdW-DF2", "vdW-DF3-opt2", "OFR2", "revTPSS"], "note": "Its relaxed structure has space group Pmmn."}]}}